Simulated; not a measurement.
{"formula": "NaSr2AlAs3", "space_group": "C2/m", "property": "refractive index and optical absorption", "method": {"name": "r²SCAN+rVV10 by independent particles, moved to HSE06's gap, without excitons, local fields, phonons or spin–orbit coupling", "program": "dft", "known_error": "In our tests on 54 crystals with direct gaps over 1.2 eV, it missed the refractive index measured below the gap by 3% on average, while Abbe numbers were about a quarter too high, and absorption near the edge was often only half the measured."}, "notes": ["Coordinates of k are in the reciprocal axes of the conventional cell."], "caution": "Some of these results are doubtful; see the notes after them.", "values": {"refractive_index_at_long_wavelengths": 2.83, "electronic_permittivity": 7.98, "refractive_index_at_589_nm": 3.23, "refractive_index_at_589_nm_by_polarisation": {"along b": 3.1, "at 12° from c": 3.12, "at 28° from a": 3.46}, "birefringence_at_long_wavelengths": 0.197, "birefringence_at_589_nm": 0.356, "abbe_number": null, "onset_of_direct_absorption_at_1_per_μm_eV": 1.66, "onset_above_band_gap_eV": 1.04, "onset_of_direct_absorption_at_10_per_μm_eV": 2.68, "direct_absorption_at_589_nm_per_μm": 3.4, "efficiency_of_an_ideal_solar_cell_0.5_μm_thick_by_direct_absorption_percent": 9.3}, "structure": {"cell": {"a": 13.752, "b": 9.285, "c": 11.744, "beta": 106.72}, "sites": [["Na", "4g", 0, 0.2008, 0], ["Na", "4i", 0.1448, 0, 0.2336], ["Sr", "4e", 0.25, 0.25, 0], ["Sr", "4f", 0.25, 0.25, 0.5], ["Sr", "8j", 0.0298, 0.2766, 0.6852], ["Al", "4i", 0.1987, 0, 0.7333], ["Al", "4i", 0.4101, 0, 0.883], ["As", "4i", 0.0888, 0, 0.8641], ["As", "4i", 0.0923, 0, 0.5096], ["As", "4i", 0.4059, 0, 0.4846], ["As", "4i", 0.408, 0, 0.0975], ["As", "8j", 0.1824, 0.2918, 0.2279]], "relaxed_in": "r²SCAN+rVV10", "starting_structure": "a guess, made by putting other elements into another crystal's structure, and relaxing or resizing it with learned potentials"}, "ground_state": {"method": "r²SCAN+rVV10", "program": "dft", "energy_above_hull_meV_per_atom": 0, "magnetic_order": "none"}, "notes_on_the_results": {"notes": ["Every transition is moved up by 0.37 eV, which makes the least direct gap 0.62 eV, as in HSE06. That is also its band gap.", "The transition across r²SCAN+rVV10's least direct gap, at the zone-boundary point k = (1, 0, 0), is forbidden or nearly so: its Kane energy 2|p|²/m is under 0.01 eV. The first transition at that point whose mean Kane energy is 1 eV or more lies 2.09 eV higher.", "Direct absorption that is under 1 per μm, but can still matter in a thick piece, begins at the least direct gap of 0.62 eV.", "Some polarisation reaches 1 per μm at 0.86 eV, but from 0.97 to 1.55 eV none does, and only at 1.87 eV do they all. The first polarisation lies at 30° from a and the last along c, 43° apart. In between, the strongest absorption falls back to 0.27 per μm, at 1.33 eV.", "Up to 8 eV, the mean ε₂, smoothed by 0.1 eV, has a peak of 13 at 4.4 eV.", "Light of 589 nm lies above the direct gap, so the index there is the real part of a complex one, which we haven't tested and which can change fast with the wavelength. The mean index rises by 0.2983 from 656 to 486 nm, for an Abbe number of 7.5, which doesn't count, since the crystal absorbs at or near those wavelengths.", "Sunlight (AM1.5G) offers 61.5 mA/cm² above the band gap of 0.62 eV, of which a film 500 nm thick on a mirror, with no reflection at its front, absorbs 30.3. With only the radiative loss of a perfect absorber with that gap, a film's efficiency would be 9.3%. That is as uncertain as the absorption near the edge.", "The shift exceeds the gap that it corrects, so the strength of the absorption near the edge is uncertain. Local fields, which are strong in a molecule or a molecular ion, would lower the index most along its bonds, and can halve the birefringence.", "A weaker band lies below the main absorption, and the onset at 1 per μm may be either's.", "The onsets share the error of HSE06's gap. In our tests on 27 semiconductors to which it gave under 1 eV, HSE06 missed the measured gap by 0.2 eV on average.", "The remaining notes are on the crystal's structure and ground state.", "In r²SCAN+rVV10, a gap as narrow as this crystal's is often half the real one, or less."]}, "run_times": {"this_property": ["HSE06 single point with band energies, 2 runs (28 atoms, 18 k-points): 49 s (bands at 5 k-points) and 60 s (bands at 4 k-points) on 32 vCPUs (Intel Xeon).", "r²SCAN+rVV10 single point with independent-particle optics (28 atoms, 48 k-points, 324 bands, k·p interpolation between the k-points): 2.2 min on 16 vCPUs (Intel Xeon).", "r²SCAN+rVV10 single point with independent-particle optics (28 atoms, 48 k-points, 1 k-point for the optics, 75 empty bands): 57 s on 16 vCPUs (Intel Xeon).", "Together these used 1.8 vCPU-hours."]}}